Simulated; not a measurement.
{"formula": "Ca3Mo2O7", "space_group": "Cc", "property": "lattice thermal conductivity", "of": {"temperature_K": 600}, "method": {"name": "the phonons' Boltzmann equation with three-phonon, four-phonon and isotope scattering but none by spins, and wave-like tunnelling between branches, on forces from r²SCAN+U", "program": "The DFT code, phono3py 4.13 and FourPhonon 1.3, with our own scripts for the force constants", "known_error": "In our test of r²SCAN near 300 K on 7 crystals with such strongly damped phonons, it was typically a factor of 1.4 from the measured value, and mostly too low. None of those was a metal or a magnet, or held hydrogen."}, "notes": ["Those differ slightly, which adds to the error of any difference between the runs, and can by itself fail a check.", "The crystal is taken as perfectly ordered, and any mixing of its elements on one kind of site, as in a solid solution, would usually lower the conductivity, and greatly if their masses differ widely.", "The conductivity is a mean over directions, for the perfect lattice as it is at 0 K, whether or not that survives to this temperature.", "The force constants were fitted to the forces in 142 randomly displaced supercells, with Born charges found by perturbation theory with PBEsol+U, on the crystal as relaxed in that, with a U of 4.38 eV on Mo.", "The forces are those of the antiferromagnetic state that was calculated, at 0 K. Heat that the spins carry is left out, and so is their scattering of phonons. That scattering would lower the lattice's part, above all where the spins are disordered. In our test at 300 K, MnF₂, MnO and MnTe, and NiO and Fe₂O₃ with a U, came out at 0.7 to 1.4 times their measured conductivities, but Cr₂O₃ at 3.4 times.", "The strongest bonds set the cubic forces' share, which says little of a loosely held atom.", "The carriers' medians are weighted by the heat that each mode carries, and that of the free path needn't be the product of the other two. These medians follow whichever modes still carry the heat, so more scattering can raise them.", "Branches are counted from the lowest at each wavevector.", "The phonons' mesh has 294 wavevectors, and a listed mode's share of the heat is that of all its equivalent wavevectors together. The modes nearest Γ also stand for the longer waves that the mesh misses, so their shares, and those of the lowest frequencies, depend on the mesh.", "Tunnelling between branches is in the conductivity, and is left out of the shares of the heat and of the medians.", "The grains' walls are taken to scatter every phonon. The values by axis within one grain have the bulk crystal's tunnelling.", "An element's sites are numbered in the order in which the structure lists them.", "The heat capacity and the diffusivity too are the vibrations' alone.", "Wavevectors q are in the reciprocal axes of the conventional cell.", "The remaining notes are on the crystal's structure and ground state.", "The gap in r²SCAN+U may be too narrow, but a U on Mo or W can also open a gap in a crystal that is really a metal.", "r²SCAN+U can choose the wrong magnetic order, or give one to a crystal that really has none.", "With a U, an order of the d orbitals can distort a crystal far more than it really does."], "caution": "Some of these results are doubtful; see the notes after them.", "values": {"conductivity_W_per_m_K": 2.9, "conductivity_by_axis_W_per_m_K": {"a": 2.6, "b": 2.9, "c": 3.1}, "isotopically_pure_conductivity_W_per_m_K": 2.9, "conductivity_in_100_nm_grains_W_per_m_K": 2.4, "conductivity_by_axis_within_one_100_nm_grain_W_per_m_K": {"a": 2.1, "b": 2.5, "c": 2.7}, "frequency_below_which_heat_is_carried_in_100_nm_grains_cm-1": {"50%": 72, "90%": 237}, "percent_of_heat_by_the_lowest_three_branches_in_100_nm_grains": 68, "lattice_thermal_diffusivity_mm2_per_s": 0.93, "isochoric_heat_capacity_MJ_per_m3_K": 3.06, "heat_carriers": {"median_free_path_nm": 18, "median_speed_km_per_s": 3.4, "median_lifetime_ps": 4.8, "percent_of_heat_capacity_that_carries_half_the_heat": 0.4}, "frequency_below_which_heat_is_carried_cm-1": {"50%": 71, "90%": 212}, "percent_of_heat_by_frequency_cm-1": {"0 to 50": 31, "50 to 100": 43, "100 to 150": 10, "150 to 200": 5, "200 to 250": 4, "250 to 300": 2, "300 to 350": 1, "over 350": 4}, "percent_of_heat_by_branch": {"1": 22, "2": 26, "3": 26, "4": 3, "5": 3, "6": 1, "7 to 72": 19}, "modes_that_carry_the_most_heat": [{"branch": 3, "at": "q = (1/3, 1/7, 0)", "equivalent_wavevectors": 4, "frequency_cm-1": 71, "speed_km_per_s": 6.5, "lifetime_ps": 5.3, "percent_of_heat": 3.6}, {"branch": 3, "at": "q = (0, 0, 1/7)", "equivalent_wavevectors": 2, "frequency_cm-1": 58, "speed_km_per_s": 6.8, "lifetime_ps": 7.9, "percent_of_heat": 3.6}, {"branch": 3, "at": "q = (1/3, 0, 0)", "equivalent_wavevectors": 2, "frequency_cm-1": 43, "speed_km_per_s": 7.3, "lifetime_ps": 11, "percent_of_heat": 3.4}, {"branch": 2, "at": "q = (1/3, 0, 0)", "equivalent_wavevectors": 2, "frequency_cm-1": 23, "speed_km_per_s": 3.9, "lifetime_ps": 33, "percent_of_heat": 2.9}, {"branch": 3, "at": "q = (0, 1/7, 0)", "equivalent_wavevectors": 2, "frequency_cm-1": 58, "speed_km_per_s": 6.4, "lifetime_ps": 6.5, "percent_of_heat": 2.7}, {"branch": 3, "at": "q = (0, 1/7, 1/7)", "equivalent_wavevectors": 4, "frequency_cm-1": 88, "speed_km_per_s": 6.7, "lifetime_ps": 3.5, "percent_of_heat": 2.5}, {"branch": 1, "at": "q = (1/3, 0, 0)", "equivalent_wavevectors": 2, "frequency_cm-1": 22, "speed_km_per_s": 3.8, "lifetime_ps": 29, "percent_of_heat": 2.4}, {"branch": 3, "at": "q = (1/3, 0, −1/7)", "equivalent_wavevectors": 2, "frequency_cm-1": 72, "speed_km_per_s": 6.5, "lifetime_ps": 7.3, "percent_of_heat": 2.4}], "heat_capacity_weighted_anharmonic_linewidth_percent_of_frequency": 4.2, "cubic_forces_at_classical_thermal_displacements_percent_of_harmonic": 22, "four_phonon_percent_of_heat_carrying_phonons_scattering": 9, "tunnelling_percent_of_conductivity": 32}, "structure": {"cell": {"a": 19.339, "b": 5.528, "c": 5.706, "beta": 90.16}, "sites": [["Ca", "4a", 0, 0.2342, 0], ["Ca", "4a", 0.1889, 0.2415, 0.8916], ["Ca", "4a", 0.3114, 0.2576, 0.3885], ["Mo", "4a", 0.1005, 0.2522, 0.4461], ["Mo", "4a", 0.3992, 0.2481, 0.9427], ["O", "4a", 0.0812, 0.0447, 0.7514], ["O", "4a", 0.1186, 0.4552, 0.1451], ["O", "4a", 0.1999, 0.164, 0.4788], ["O", "4a", 0.3001, 0.3379, 0.9808], ["O", "4a", 0.38, 0.0535, 0.6549], ["O", "4a", 0.4205, 0.4451, 0.2356], ["O", "4a", 0.4997, 0.1581, 0.9169]], "relaxed_in": "r²SCAN+U (U = 2.7 eV on Mo)", "starting_structure": "a calculated one from the Materials Project"}, "ground_state": {"method": "r²SCAN+U", "program": "dft", "energy_above_hull_meV_per_atom": 10, "magnetic_order": "antiferromagnetic"}, "notes_on_the_results": {"notes": ["The conductivity would be 7% higher without four-phonon scattering, and unchanged in the relaxation-time approximation.", "Our own correction for the longest sound waves, which phono3py's mesh samples poorly, gives 12% of the conductivity.", "Tunnelling isn't calculated again for the mean values without four-phonon scattering, with one isotope of each element and in grains, but is held at 0.91 W/(m K).", "By the fitted force constants, the lowest optical mode at Γ is 99 cm⁻¹, moving the atoms mostly along b, with 56% of its kinetic energy on Mo (29% on Mo2 and 28% on Mo1), 25% on O and 18% on Ca; and the lowest mode of the waves that double the cell, at the zone-boundary point q = (1, 0, 0), is 55 cm⁻¹, moving the atoms mostly along c, with 51% of its kinetic energy on Mo (28% on Mo2 and 23% on Mo1), 26% on O and 23% on Ca (14% on Ca1).", "At 600 K its phonons are strongly damped. Heat then also shifts their frequencies, which is left out, and can change the value by a third or more.", "A separate calculation of its harmonic spectrum, by frozen waves, found no imaginary mode at its own wavevectors.", "The remaining notes are on the crystal's structure and ground state.", "The crystal's relaxation began in space group Cmc2_1 with 24 atoms in the primitive cell, and didn't keep that symmetry."]}, "run_times": {"this_property": ["Drawing of randomly displaced supercells: 4 s on 4 vCPUs (Intel Xeon).", "r²SCAN+U single point, 145 runs (spin-polarised): from 31 s (72 atoms, 6 k-points) to 8.7 min (96 atoms, 6 k-points) on 16 vCPUs (AMD EPYC), summing to 4.8 h.", "r²SCAN+U single point (120 atoms, 3 k-points, spin-polarised): 4.4 min on 16 vCPUs (AMD EPYC).", "PBEsol+U single point, 4 runs (24 atoms, spin-polarised): from 15 s (25 k-points, light settings) to 32 s (32 k-points) on 4 vCPUs (AMD EPYC), summing to 97 s.", "PBEsol+U search for the lowest filling of the orbitals, 2 runs (24 atoms, 15 k-points, spin-polarised, light settings): 24 to 99 s each on 4 vCPUs (AMD EPYC).", "PBEsol+U relaxation, 2 runs (24 atoms, spin-polarised): 38 s (32 k-points, 9 steps) and 50 s (147 k-points, 2 steps) on 16 vCPUs (AMD EPYC).", "PBEsol+U single point with band energies, 2 runs (24 atoms, 147 k-points, spin-polarised): 57 s (bands at 23 k-points) and 98 s (bands at 129 k-points) on 16 vCPUs (AMD EPYC).", "PBEsol+U DFPT permittivity and Born charges with their ground state (24 atoms, 72 k-points, 576-point k-mesh for the field's response in a reduced basis, spin-polarised): 13 min on 32 vCPUs (Intel Xeon).", "phono3py and FourPhonon, phonon Boltzmann transport with three-phonon scattering and randomly sampled four-phonon processes, after a fit of force constants to given forces (24 atoms, 294 three-phonon q-points): 20 min on 16 vCPUs (AMD EPYC).", "Together these used 92 vCPU-hours."]}}